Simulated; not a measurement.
{"formula": "HfCo6Ge6", "space_group": "P6/mmm", "property": "optical response and colour of a metal", "method": {"name": "r²SCAN", "program": "dft", "known_error": "In our tests on 21 metals, its reflectance near 633 nm missed the measured one by 4 percentage points in the median, but by 19 to 28 in copper, TiN and AuAl₂, and in an earlier test by 38 in VN."}, "notes": ["The spectrum is that of independent particles, without local fields or spin–orbit coupling. The free electrons' damping isn't calculated, but taken as 0.1 eV. The transitions between bands are smeared by 0.1 eV, and their lifetimes, which would smooth peaks and dips, are left out.", "A reflectance is a flat surface's at normal incidence, and the colour is that of its mirror reflection in daylight. They and ε are means over polarisations. The film is free-standing and has that mean ε, and the sunlight is AM1.5G. The sphere is far smaller than the wavelength, and a value for a range is a mean over photon energy.", "The lowest plasmon is taken as the first energy at which ε₁ rises through zero with an ε₂ under 2, or under 5 if that zero is sharp. The strongest peak of energy loss can lie far higher. Over 8 eV ε₁ often grazes zero, so the plasmon can be many eV wide, and another zero could have counted. Its energy hasn't been tested against measurement.", "The remaining notes are on the crystal's structure and ground state.", "r²SCAN puts the magnetic metals Cr, Fe and Co too low in energy beside many of their compounds, so one that has been made can seem unstable, most of all where that element is among its competing phases."], "values": {"unscreened_plasma_energy_of_free_electrons_eV": 3.45, "least_unscreened_plasma_energy_over_polarisations_eV": 2.2, "polarisation_of_plasmon_and_onset": "along c", "lowest_plasmon_eV": 19.91, "interband_onset_eV": null, "reflectance_percent": {"450 nm": 47, "550 nm": 46, "633 nm": 45, "650 nm": 45}, "permittivity_at_633_nm": {"ε1": 7.2, "ε2": 17}, "interband_ε2": {"0.5 eV": 54, "0.75 eV": 31, "1 eV": 28, "1.25 eV": 32, "1.5 eV": 21, "2 eV": 18, "3 eV": 14, "5 eV": 15}, "colour_CIELAB": {"L*": 74, "a*": -1, "b*": 0, "C*": 1}, "sunlight_absorbed_by_an_opaque_piece_percent": 46, "daylight_through_a_10_nm_film_percent": 28, "width_of_hyperbolic_range_eV": 0.27, "absorption_of_a_small_sphere_in_water_um2_per_um3": {"400 to 700 nm": 12, "700 to 1350 nm": 5.8}, "mean_interband_ε2_from_800_to_2500_nm": 31}, "structure": {"cell": {"a": 5.006, "c": 7.682}, "sites": [["Hf", "1a", 0, 0, 0], ["Co", "6i", 0.5, 0, 0.2499], ["Ge", "2c", "1/3", "2/3", 0], ["Ge", "2d", "1/3", "2/3", 0.5], ["Ge", "2e", 0, 0, 0.34]], "relaxed_in": "r²SCAN", "starting_structure": "a calculated one from the Materials Project"}, "ground_state": {"method": "r²SCAN", "program": "dft", "energy_above_hull_meV_per_atom": 74, "magnetic_order": "none"}, "notes_on_the_results": {"notes": ["The DFT code found the electrons' ground state again for the spectrum, with its own PAW datasets, at the structure that an earlier build had relaxed. The spectrum's ε₁ includes, at each photon energy, the part from the empty bands above those that are summed, and from the atoms' cores where their datasets allow that.", "The free electrons' plasma energy is 3.45 eV (2.2 across c and 5.1 along c). The plasmon is given for light polarised along c, where the crystal conducts best. That polarisation's ε₁ first rises through zero at 1.61 eV, but with an ε₂ of 13 that is too damped to count as a plasmon. The lowest zero that is sharp, or has little loss, is the plasmon at 19.91 eV.", "Up to 8 eV, the mean ε₂ of the transitions between bands has a local peak of 17 at 4.7 eV. For light polarised along c, the ε₂ of the transitions between bands is already over 1 at 0.3 eV, the lowest energy that is looked at, so no onset is given. A clear window, in which it stays under 1 just above the plasmon, is looked for only where the plasmon lies under 5 eV.", "At 633 nm, by axis, ε is 5.9 + 13i across c and 9.7 + 26i along c. Depending on the polarisation, it reflects 41% across c and 54% along c, a contrast of 13 points.", "Between 0.5 and 5 eV, a small sphere of it in water absorbs with its most prominent peak at 1.64 eV, where its cross-section for each volume is 11 μm² per μm³ and ε is 1.1 + 13i for the polarisation that absorbs most. By 5 eV that cross-section has risen further, to 34. The sphere's plasmon needs ε₁ near −3.5 and a small ε₂.", "From 0.59 eV to 0.86 eV the crystal is hyperbolic: ε₁ is negative for one polarisation and positive for another, and in both larger in size than ε₂. The loss matters least at 0.68 eV, where ε is 27 + 22i across c and −96 + 68i along c. Its lower end is set by the positive ε₁, and just beyond it ε is 20 + 21i across c. Its upper end is set by the positive ε₁, and just beyond it ε is 29 + 30i across c."]}, "run_times": {"this_property": ["r²SCAN single point with independent-particle optics (13 atoms, 486 k-points, 89 empty bands, k·p interpolation between the k-points): 57 s on 16 vCPUs (Intel Xeon)."]}}